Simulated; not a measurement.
{"formula": "HfZrRh2Sb2", "space_group": "Pm", "property": "Bader charges", "method": {"name": "r²SCAN, with Bader's analysis of the density", "program": "our DFT code", "known_error": "In our tests on over 100 crystals, our DFT code's and VASP's mean charges of an element differed by 0.01 e in the median, and by about 0.3 e at most, in perchlorates, where our DFT code's match a calculation with all the electrons."}, "notes": ["Sites are numbered by element in the order of the structure's list, and are given only where an element's atoms differ by 0.05 e or more.", "A Bader charge is not an oxidation state: in a salt it's usually smaller, and in an alloy it also counts how the atoms share the space.", "Our own script averages the atoms' charges, and gives any maximum of the density on a bond between two like atoms of a non-metal or metalloid to those atoms.", "The values leave out spin–orbit coupling.", "The remaining notes are on the crystal's structure and ground state.", "The gap in r²SCAN is typically 20 to 30% too narrow, by our tests."], "structure": {"cell": {"a": 8.883, "b": 4.441, "c": 13.325, "beta": 109.47}, "sites": [["Hf", "1a", 0, 0, 0], ["Hf", "1a", 0.2497, 0, 0.4995], ["Hf", "1a", 0.4997, 0, 0], ["Hf", "1b", 0.3745, 0.5, 0.2495], ["Zr", "1a", 0.7498, 0, 0.4998], ["Zr", "1b", 0.1249, 0.5, 0.75], ["Zr", "1b", 0.6248, 0.5, 0.75], ["Zr", "1b", 0.8749, 0.5, 0.2498], ["Rh", "1a", 0.188, 0, 0.876], ["Rh", "1a", 0.4357, 0, 0.374], ["Rh", "1a", 0.6878, 0, 0.8761], ["Rh", "1a", 0.9386, 0, 0.375], ["Rh", "1b", 0.0632, 0.5, 0.1244], ["Rh", "1b", 0.312, 0.5, 0.6239], ["Rh", "1b", 0.5609, 0.5, 0.1244], ["Rh", "1b", 0.8122, 0.5, 0.6249], ["Sb", "1a", 0.1254, 0, 0.2494], ["Sb", "1a", 0.3748, 0, 0.7499], ["Sb", "1a", 0.6237, 0, 0.2494], ["Sb", "1a", 0.8752, 0, 0.7506], ["Sb", "1b", 0.0006, 0.5, 0.4998], ["Sb", "1b", 0.25, 0.5, 0.0003], ["Sb", "1b", 0.4986, 0.5, 0.499], ["Sb", "1b", 0.7499, 0.5, 0.0002]], "relaxed_in": "r²SCAN", "starting_structure": "a calculated one from the Open Quantum Materials Database"}, "values": {"mean_charges_e": {"Hf": 1.72, "Zr": 1.66, "Rh": -1.36, "Sb": -0.33}, "charges_of_unlike_sites_e": {"Rh1": -1.36, "Rh2": -1.37, "Rh3": -1.36, "Rh4": -1.34, "Rh5": -1.38, "Rh6": -1.35, "Rh7": -1.38, "Rh8": -1.32, "Sb1": -0.32, "Sb2": -0.35, "Sb3": -0.35, "Sb4": -0.35, "Sb5": -0.33, "Sb6": -0.3, "Sb7": -0.33, "Sb8": -0.32}, "mean_basin_volumes_Å3": {"Hf": 14.8, "Zr": 14.8, "Rh": 21.7, "Sb": 25.5}}, "ground_state": {"method": "r²SCAN", "program": "our DFT code", "energy_above_hull_meV_per_atom": 0, "magnetic_order": "none"}, "run_times": {"this_property": ["Our DFT code, r²SCAN single point with Bader charges (24 atoms, 72 k-points): 80 s on 16 vCPUs (Intel Xeon)."]}}